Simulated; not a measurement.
{"formula": "Ga2Te5", "space_group": "Cc", "property": "surface energy and band edges", "of": {"face": "(0 0 1)", "terminations": ["Te, with Te at 0.39 Å and Ga at 0.96 Å beneath it as cut", "Te, with Te at 0.45 Å and Ga at 1.00 Å beneath it as cut"]}, "method": {"name": "r²SCAN+rVV10 on a slab", "program": "dft"}, "notes": ["The cut breaks no bond between nearest neighbours.", "The slab's two sides differ, so its energy and stress are their means, and any pair of numbers is in the order of the terminations.", "The slab is bare and stoichiometric. A learned potential (PET-OMat) chose its cut.", "The values leave out spin–orbit coupling.", "The remaining notes are on the crystal's structure and ground state.", "Without spin–orbit coupling, a narrow gap in r²SCAN+rVV10 of a compound of Sb, Te, Hg or Tl can be too wide as well as too narrow."], "caution": "Some of these results are doubtful; see the notes after them.", "values": {"mean_surface_energy_J_per_m2": null, "ionisation_energy_eV": null, "electron_affinity_eV": null}, "structure": {"cell": {"a": 4.163, "b": 16.073, "c": 13.542, "beta": 90.15}, "sites": [["Ga", "4a", 0, 0.0042, 0], ["Ga", "4a", 0.0011, 0.3869, 0.6572], ["Te", "4a", 0.0011, 0.3083, 0.0809], ["Te", "4a", 0.001, 0.2391, 0.731], ["Te", "4a", 0.0014, 0.0139, 0.1981], ["Te", "4a", 0.4987, 0.3558, 0.9294], ["Te", "4a", 0.4996, 0.1031, 0.9584]], "relaxed_in": "r²SCAN+rVV10", "starting_structure": "a calculated one from the Open Quantum Materials Database", "slab": {"atoms": 28, "thickness_A": 27.1, "surface_cell": {"a": 4.16, "b": 8.3, "gamma": 75.5}}}, "ground_state": {"method": "r²SCAN+rVV10", "program": "dft", "energy_above_hull_meV_per_atom": 8, "magnetic_order": "none"}, "notes_on_the_results": {"notes": ["As cut, the slab has an electric field inside, from a polar cut or from charge that passes between its sides, and it wasn't relaxed. Another termination of this face needn't have one. Such a field tilts a slab's levels, and makes its energy depend on its thickness. So its figures are unreliable, and none is given as a value.", "The remaining notes are on the crystal's structure and ground state.", "The crystal's structure is within 0.1 Å of space group Cmc2_1.", "The crystal lies 8 meV per atom above another structure of this formula, one from the Materials Project in space group I4/m."], "on_the_method": {"known_error": "None applies, since it gives no value."}}, "run_times": {"this_property": ["The learned potential PET-OMat, first guess at the structure, which DFT may not use (14 atoms): 10 s on 4 vCPUs (AMD EPYC).", "The learned potential PET-OMat, screening and relaxations of candidate slabs (at most 128 atoms, 13 faces): 3.8 min on 16 vCPUs (Intel Xeon).", "r²SCAN+rVV10 single point (28 atoms, 15 k-points, cell with vacuum): 22 s on 16 vCPUs (AMD EPYC).", "r²SCAN+rVV10 single point (14 atoms, 30 k-points): 31 s on 4 vCPUs (AMD EPYC).", "r²SCAN+rVV10 single point with band energies, 2 runs (14 atoms, bands at 1 k-point): 22 s (20 k-points) and 32 s (45 k-points) on 4 vCPUs (AMD EPYC).", "HSE06 single point with band energies (14 atoms, 45 k-points, bands at 7 k-points): 68 s on 32 vCPUs (AMD EPYC).", "Together these used 1.8 vCPU-hours."]}}